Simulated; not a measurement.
{"material": "amorphous SiO₂/largely crystalline HfO₂ with an oxide layer of 50% B and 50% V", "family": "dipole layers between amorphous silica and largely crystalline hafnia", "design": {"dopant": "B", "codopant": "V", "share": 50}, "added_cations_1e14_per_cm2": {"B": 3.63, "V": 3.63}, "method": "Learned potentials made this structure. NEP89 quenched the two films, and PET-MAD relaxed them, and then, with every mass set to 25 u, melted the middle of the stack at 5000 K, held it at 3200 K for 4.5 ps, cooled it to 1400 K in 9 ps and then to 100 K, and relaxed it. r²SCAN at 500 eV (PAW, Γ point, dipole correction) then relaxed it for up to 12 steps, towards 0.12 eV/Å. Atoms tagged 0 stayed where the potentials put them, and those tagged 2 moved as one body. The undoped stacks' and crystalline oxides' values were calculated beforehand in the DFT code, with the same PAW files. A threshold shift is the vacuum step of a blank, which is the same stack with a layer of HfO₂, less this stack's.", "check_against_measurements": "This method missed its check: for six elements, differences between mean shifts were 0.32 V off, where 0.25 was allowed and predicting no change gives 0.44. That supports a large change's direction, and not its size. The other quantities are unchecked. No measured shift was compared for B. No measured shift was compared for V.", "limits": "There is no silicon channel, gate metal or fixed charge, and the layer was put at the interface by hand. The potentials have no explicit long-range electrostatics. PET-MAD's energies favour large dipoles more than r²SCAN's do, so it probably exaggerates differences between layers. The slab's free faces can set its gap. The melt's height is fixed by an assumed volume for each oxide, which the added thickness mostly repeats.", "note": "This is one small glass. Its step scatters from glass to glass by 0.6 to 1.2 V, depending on the layer, so only the mean of many is a prediction. A state's shares are as the DFT code divides it among the atoms, and another division would give other shares.", "zero_of_the_shifts": "The blank only adds HfO₂ to HfO₂, which should shift nothing, yet its vacuum step lies 0.26 ± 0.05 V from that of the stack with no layer, for an unknown cause. So the zero of these shifts is unsure by about that much, and those from the blank were mostly more negative than the measured ones. This layer's mean shift is negative from the blank and positive from the stack with no layer, so the calculation doesn't show which way it moves a threshold.", "threshold_shift_of_all_cells_V": {"mean": -0.164, "standard_error": 0.074, "cells": 119, "mean_from_the_stack_with_no_layer": 0.111}, "r2SCAN": {"vacuum_step_hafnia_less_silica_eV": -1.902, "slab_gap_eV": 1.722, "highest_filled_state_shares": {"Si": 0.02, "O": 0.93, "Hf": 0.04, "B": 0.0, "V": 0.01}, "lowest_empty_state_shares": {"Si": 0.0, "O": 0.27, "Hf": 0.02, "B": 0.0, "V": 0.7}, "threshold_shift_V": 0.742, "largest_force_left_eV_per_angstrom": 0.078, "dopants": {"B": {"effective_coordination_number": 2.97, "oxygen_bond_angstrom": 1.379, "share_of_its_oxygens_on_Si": 0.5, "share_of_its_oxygens_on_Hf": 0.42}, "V": {"effective_coordination_number": 3.94, "oxygen_bond_angstrom": 1.724, "share_of_its_oxygens_on_Si": 0.2, "share_of_its_oxygens_on_Hf": 0.6}}, "Si_O_Si_bridges": 42, "oxygens_on_one_Si": 13, "O_O_bonds": 0}, "structure_from_the_learned_potentials": {"cell_angstrom": [10.5, 10.5, 30.0], "elements": "Si Si O O Si O Si O Si Si O O O O O O Si O O Si O O Si O O O O O Si O O O O Si O O Si Si O O Si O Si Si O O Si Si O O O O O O Si O O O O O O O Si O O Si O Si Si O O Si O O O O O O Hf O Hf O O O Hf O O O O O O O Hf O O Hf O O O Hf O Hf Hf Hf Hf O Hf O Hf Hf O Hf O O O O O Hf O O Hf Hf O O Hf Hf O O O O O O O O O Hf Hf O O O Hf O Hf Hf O O B O O V O B O O O O O O O O O V B V B V O O", "tags": "010100001110000111011110010011111110011000011100010101100011100111101110222111122111211111221222111121221221211221212112212121111211122211211112111111111111111111111111", "positions_angstrom": [[4.026, 0.804, 6.344], [7.119, 4.125, 12.116], [7.85, 9.579, 5.498], [7.119, 7.326, 9.84], [6.425, 9.243, 6.256], [7.815, 1.216, 8.712], [9.622, 6.257, 6.173], [5.628, 2.714, 8.991], [2.432, 8.911, 11.0], [0.971, 1.744, 11.166], [0.808, 3.259, 11.637], [0.784, 2.546, 5.653], [5.471, 4.987, 5.704], [0.204, 5.222, 5.473], [9.85, 6.064, 7.792], [4.456, 6.908, 8.944], [6.766, 1.892, 9.88], [0.971, 8.626, 11.669], [6.724, 6.075, 7.765], [6.01, 6.44, 9.119], [7.158, 5.824, 12.046], [3.494, 4.718, 10.194], [10.336, 4.54, 11.54], [9.876, 7.841, 5.826], [8.093, 5.905, 5.664], [3.44, 9.79, 11.958], [2.8, 4.302, 5.592], [1.184, 4.244, 7.666], [5.548, 8.626, 14.282], [6.192, 0.618, 10.845], [1.681, 6.285, 9.113], [1.91, 1.738, 9.807], [7.178, 3.433, 13.677], [4.754, 4.082, 9.305], [5.948, 5.016, 9.855], [3.598, 0.368, 7.877], [8.024, 10.09, 8.621], [3.162, 6.289, 9.791], [4.447, 7.492, 13.8], [4.524, 2.376, 6.188], [1.084, 0.961, 5.956], [5.212, 10.276, 5.872], [9.383, 9.387, 6.068], [7.54, 7.237, 11.394], [8.99, 4.233, 12.385], [1.659, 1.074, 12.486], [1.238, 4.073, 6.054], [2.177, 0.593, 8.666], [4.113, 4.438, 7.845], [5.811, 10.06, 13.468], [6.049, 7.687, 5.857], [3.081, 7.43, 10.936], [2.629, 0.649, 5.476], [8.525, 9.744, 10.129], [6.722, 10.122, 12.068], [6.734, 9.429, 7.858], [9.28, 9.691, 7.673], [1.032, 0.646, 7.544], [7.392, 2.982, 10.903], [10.124, 4.703, 9.928], [2.158, 9.714, 9.607], [10.432, 10.447, 5.375], [4.257, 4.004, 6.287], [4.159, 1.94, 13.276], [6.678, 8.503, 11.926], [0.064, 7.422, 12.236], [0.604, 5.906, 12.021], [0.467, 5.274, 8.686], [4.382, 8.184, 16.829], [4.939, 9.207, 15.684], [6.034, 2.281, 15.73], [6.55, 6.152, 6.171], [5.502, 9.842, 23.813], [7.968, 8.423, 22.471], [2.952, 9.966, 23.927], [10.425, 7.75, 13.824], [9.299, 8.565, 18.639], [0.208, 1.208, 21.862], [2.798, 1.359, 16.431], [10.475, 9.993, 23.97], [9.804, 1.419, 23.617], [2.943, 4.954, 18.874], [0.046, 8.105, 21.811], [1.617, 2.981, 20.256], [9.571, 4.756, 23.484], [7.513, 7.043, 20.43], [9.765, 2.951, 19.311], [5.663, 8.035, 17.808], [5.37, 5.144, 21.776], [0.257, 4.946, 21.82], [3.063, 6.623, 23.854], [7.992, 4.571, 22.3], [5.181, 1.085, 19.772], [0.567, 3.082, 23.763], [8.436, 6.448, 23.944], [6.723, 10.027, 22.244], [8.413, 3.844, 16.619], [2.918, 0.12, 14.765], [4.213, 9.8, 19.897], [5.099, 3.778, 14.2], [5.531, 1.367, 22.008], [1.792, 4.53, 15.632], [4.207, 8.305, 23.365], [1.897, 3.078, 22.238], [2.703, 8.437, 19.561], [2.72, 8.332, 21.951], [1.608, 10.029, 22.32], [9.307, 1.76, 14.872], [4.259, 1.119, 23.618], [9.555, 7.263, 19.973], [4.739, 0.864, 17.623], [9.629, 8.098, 23.522], [0.376, 6.508, 23.826], [5.518, 8.293, 21.794], [2.797, 4.87, 22.01], [1.23, 6.827, 19.981], [5.784, 1.809, 24.625], [4.644, 4.832, 19.816], [6.407, 4.767, 18.942], [8.654, 3.028, 24.326], [6.933, 6.397, 22.427], [0.569, 1.351, 19.582], [8.042, 0.938, 22.896], [5.419, 4.072, 12.311], [4.326, 5.006, 23.519], [5.9, 8.225, 19.743], [4.475, 2.85, 20.034], [8.436, 5.941, 14.891], [6.836, 2.054, 18.472], [3.483, 3.083, 23.688], [0.788, 6.416, 16.027], [9.508, 5.555, 18.99], [0.98, 4.088, 17.345], [5.555, 6.835, 23.801], [2.737, 1.214, 22.096], [1.69, 6.533, 22.256], [8.917, 3.694, 14.685], [6.719, 10.144, 20.207], [6.015, 4.362, 24.305], [9.484, 0.502, 18.522], [8.208, 3.974, 18.5], [0.308, 4.283, 14.45], [1.02, 4.632, 19.194], [6.844, 2.876, 23.386], [10.117, 0.886, 10.893], [9.242, 8.184, 16.237], [4.006, 6.53, 14.698], [9.111, 7.508, 11.569], [3.383, 3.125, 15.76], [9.897, 7.016, 15.302], [6.892, 7.728, 14.597], [9.031, 0.089, 11.116], [1.402, 9.929, 20.263], [4.226, 7.064, 19.886], [3.476, 5.297, 14.354], [6.082, 5.466, 14.927], [3.906, 6.825, 16.054], [1.889, 1.174, 18.16], [8.288, 0.125, 12.275], [7.494, 10.412, 16.853], [1.054, 1.832, 15.609], [9.092, 9.893, 17.343], [7.069, 6.368, 14.794], [3.191, 0.602, 13.162], [10.354, 1.227, 15.505], [6.318, 1.297, 17.012], [10.208, 10.464, 16.135], [3.056, 8.68, 17.639]]}, "structure_after_r2SCAN": {"cell_angstrom": [10.5, 10.5, 30.0], "elements": "Si Si O O Si O Si O Si Si O O O O O O Si O O Si O O Si O O O O O Si O O O O Si O O Si Si O O Si O Si Si O O Si Si O O O O O O Si O O O O O O O Si O O Si O Si Si O O Si O O O O O O Hf O Hf O O O Hf O O O O O O O Hf O O Hf O O O Hf O Hf Hf Hf Hf O Hf O Hf Hf O Hf O O O O O Hf O O Hf Hf O O Hf Hf O O O O O O O O O Hf Hf O O O Hf O Hf Hf O O B O O V O B O O O O O O O O O V B V B V O O", "tags": "010100001110000111011110010011111110011000011100010101100011100111101110222111122111211111221222111121221221211221212112212121111211122211211112111111111111111111111111", "positions_angstrom": [[4.026, 0.804, 6.344], [7.198, 4.163, 12.073], [7.85, 9.579, 5.498], [7.004, 7.425, 9.83], [6.425, 9.243, 6.256], [7.815, 1.216, 8.712], [9.622, 6.257, 6.173], [5.628, 2.714, 8.991], [2.501, 8.926, 10.985], [1.052, 1.783, 11.135], [0.912, 3.291, 11.635], [0.784, 2.546, 5.653], [5.471, 4.987, 5.704], [0.204, 5.222, 5.473], [9.85, 6.064, 7.792], [4.418, 6.897, 8.882], [6.794, 1.918, 9.863], [1.04, 8.66, 11.647], [6.724, 6.075, 7.765], [5.973, 6.462, 9.093], [7.261, 5.856, 11.981], [3.498, 4.72, 10.189], [10.434, 4.563, 11.526], [9.876, 7.841, 5.826], [8.093, 5.905, 5.664], [3.524, 9.795, 11.942], [2.8, 4.302, 5.592], [1.184, 4.244, 7.666], [5.722, 8.724, 14.258], [6.258, 0.643, 10.839], [1.669, 6.292, 9.127], [1.986, 1.77, 9.783], [7.292, 3.475, 13.628], [4.757, 4.087, 9.298], [5.941, 5.042, 9.842], [3.598, 0.368, 7.877], [8.024, 10.09, 8.621], [3.158, 6.288, 9.779], [4.596, 7.594, 13.831], [4.524, 2.376, 6.188], [1.084, 0.961, 5.956], [5.212, 10.276, 5.872], [9.383, 9.387, 6.068], [7.623, 7.262, 11.308], [9.083, 4.274, 12.36], [1.74, 1.094, 12.446], [1.238, 4.073, 6.054], [2.177, 0.593, 8.666], [4.113, 4.438, 7.845], [5.947, 10.136, 13.42], [6.049, 7.687, 5.857], [3.133, 7.438, 10.919], [2.629, 0.649, 5.476], [8.576, 9.789, 10.124], [6.86, 10.175, 12.043], [6.734, 9.429, 7.858], [9.28, 9.691, 7.673], [1.032, 0.646, 7.544], [7.442, 3.022, 10.863], [10.152, 4.674, 9.925], [2.183, 9.726, 9.607], [10.432, 10.447, 5.375], [4.257, 4.004, 6.287], [4.268, 1.931, 13.224], [6.909, 8.544, 11.993], [0.107, 7.439, 12.106], [0.705, 5.938, 11.969], [0.467, 5.274, 8.686], [4.666, 8.386, 16.816], [5.16, 9.397, 15.642], [6.368, 2.48, 15.739], [6.55, 6.152, 6.171], [5.872, 10.144, 23.758], [8.337, 8.725, 22.416], [3.322, 10.268, 23.872], [10.31, 7.798, 13.666], [9.659, 8.814, 18.582], [0.579, 1.508, 21.814], [3.124, 1.406, 16.382], [10.845, 10.295, 23.914], [10.173, 1.721, 23.562], [3.322, 5.259, 18.822], [0.402, 8.387, 21.758], [1.933, 3.277, 20.2], [9.94, 5.058, 23.429], [7.874, 7.337, 20.38], [9.998, 3.123, 19.351], [5.966, 8.287, 17.776], [5.749, 5.424, 21.727], [0.622, 5.254, 21.763], [3.433, 6.925, 23.799], [8.361, 4.873, 22.245], [5.525, 1.378, 19.731], [0.937, 3.384, 23.708], [8.806, 6.751, 23.889], [7.093, 10.329, 22.188], [8.741, 3.918, 16.598], [2.976, 0.158, 14.743], [4.567, 10.08, 19.857], [5.266, 3.873, 14.216], [5.901, 1.669, 21.953], [1.941, 4.456, 15.517], [4.576, 8.607, 23.31], [2.266, 3.38, 22.182], [3.058, 8.722, 19.535], [3.089, 8.634, 21.896], [1.978, 10.331, 22.265], [9.634, 1.915, 14.798], [4.628, 1.421, 23.562], [9.91, 7.516, 19.908], [5.086, 1.058, 17.575], [9.998, 8.4, 23.466], [0.746, 6.811, 23.77], [5.879, 8.596, 21.742], [3.167, 5.172, 21.955], [1.597, 7.119, 19.934], [6.154, 2.111, 24.57], [5.028, 5.117, 19.763], [6.781, 5.028, 18.899], [9.024, 3.331, 24.27], [7.302, 6.699, 22.372], [0.892, 1.626, 19.539], [8.412, 1.241, 22.841], [5.497, 4.137, 12.317], [4.696, 5.308, 23.464], [6.26, 8.526, 19.695], [4.815, 3.145, 20.003], [8.586, 6.048, 14.962], [7.145, 2.273, 18.47], [3.852, 3.385, 23.633], [0.987, 6.503, 15.808], [9.877, 5.81, 18.931], [1.281, 4.348, 17.337], [5.925, 7.137, 23.746], [3.106, 1.516, 22.041], [2.06, 6.835, 22.201], [9.06, 3.799, 14.609], [7.071, 10.435, 20.157], [6.384, 4.664, 24.25], [9.904, 0.717, 18.412], [8.581, 4.206, 18.462], [0.414, 4.407, 14.344], [1.431, 4.954, 19.152], [7.214, 3.178, 23.331], [10.204, 0.939, 10.816], [9.567, 8.409, 16.183], [4.174, 6.658, 14.77], [9.223, 7.45, 11.294], [3.707, 3.163, 15.7], [10.063, 7.146, 15.24], [7.048, 7.823, 14.636], [9.118, 0.16, 11.073], [1.756, 10.219, 20.228], [4.584, 7.356, 19.86], [3.605, 5.431, 14.458], [6.253, 5.546, 14.913], [4.206, 6.99, 16.118], [2.213, 1.425, 18.098], [8.402, 0.232, 12.244], [7.897, 10.66, 16.782], [1.378, 2.196, 15.586], [9.508, 10.104, 17.231], [7.229, 6.467, 14.825], [3.27, 0.624, 13.128], [10.716, 1.48, 15.443], [6.679, 1.493, 16.999], [10.671, 10.696, 16.054], [3.356, 8.958, 17.603]]}, "run_times": ["melt and quench of 2 cells with the learned potential PET-MAD, 64 runs (168 atoms): 3,073 to 8,856 s each on 4 vCPUs (AMD EPYC, Intel Xeon).", "r²SCAN relaxation, 128 runs (168 atoms): 133 to 904 s each on 16 vCPUs (AMD EPYC, Intel Xeon).", "HSE06 single point, 4 runs (168 atoms): 426 to 1,150 s each on 16 vCPUs (AMD EPYC, Intel Xeon)."]}